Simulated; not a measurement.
{"formula": "C3H7NNiO7", "space_group": "P2_12_12_1", "property": "band gap", "method": {"name": "HSE06, without phonons or spin–orbit coupling", "program": "dft", "known_error": "In our tests on 44 magnetic insulators of 3d metals, HSE06 missed the measured gap, mostly an edge of absorption, by 0.7 eV on average, and was usually too wide."}, "notes": ["HSE06's band edges were sought on its k-mesh, at points where the ground state's bands lie at or near their edges, and where its own levels pointed to a narrower gap. So a place that symmetry doesn't fix is usually taken from those bands, and is only rough.", "Excitations within a partly filled d shell can absorb light far below this gap.", "Coordinates of k are in the reciprocal axes of the conventional cell.", "The remaining notes are on the crystal's structure and ground state.", "r²SCAN+U+rVV10 can choose the wrong magnetic order, or give one to a crystal that really has none."], "values": {"band_gap_eV": 5.84, "gap_type": "indirect", "valence_top_at": "near k = (0.22, 0.11, 0)", "conduction_bottom_at": "zone-boundary point k = (0.5, 0.5, 0)", "least_direct_gap_eV": 5.89, "least_direct_gap_at": "zone-boundary point k = (0, 0.5, 0)", "sizes_of_the_largest_moments_within_atomic_spheres_μB": {"Ni": 1.73}}, "structure": {"cell": {"a": 7.549, "b": 7.829, "c": 12.498}, "sites": [["N", "4a", 0.0304, 0.067, 0.2489], ["H", "4a", 0.0212, 0.564, 0.3275], ["H", "4a", 0.0661, 0.6117, 0.1974], ["H", "4a", 0.0848, 0.1857, 0.7293], ["H", "4a", 0.1418, 0.1438, 0.2502], ["H", "4a", 0.1232, 0.3083, 0.0402], ["H", "4a", 0.1663, 0.9068, 0.3365], ["H", "4a", 0.224, 0.2023, 0.4748], ["Ni", "4a", 0.0436, 0.4914, 0.5796], ["C", "4a", 0.0505, 0.7331, 0.7565], ["C", "4a", 0.1814, 0.7616, 0.0376], ["C", "4a", 0.2174, 0.2702, 0.9776], ["O", "4a", 0.0349, 0.836, 0.0425], ["O", "4a", 0.0777, 0.8992, 0.2766], ["O", "4a", 0.103, 0.8605, 0.8094], ["O", "4a", 0.146, 0.659, 0.6888], ["O", "4a", 0.1511, 0.6365, 0.4589], ["O", "4a", 0.1877, 0.1327, 0.9278], ["O", "4a", 0.2273, 0.6443, 0.1015]], "relaxed_in": "r²SCAN+U+rVV10 (U = 2.4 eV on Ni)", "starting_structure": "a measured one from the Crystallography Open Database"}, "ground_state": {"method": "r²SCAN+U+rVV10", "program": "dft", "energy_above_hull_meV_per_atom": 217, "band_gap_eV": 4.51, "magnetic_order": "antiferromagnetic"}, "run_times": {"this_property": ["HSE06 single point with band energies (76 atoms, 8 k-points, bands at 5 k-points, spin-polarised): 2.8 min on 32 vCPUs (Intel Xeon)."]}}